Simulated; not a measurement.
{"formula": "La2Au2Al", "space_group": "C2/m", "property": "relaxed structure and formation energy", "method": {"name": "r²SCAN", "program": "our DFT code", "known_error": "On alloys and other crystals with few anions or none in our tests, it missed measured formation enthalpies by 0.05 eV per atom and volumes by 1.5% on average. Its competing phases and elements may have used any of our builds. Put on one zero, their energies agreed within 0.13 meV per atom in nine of ten, but about one magnetic run in fifty ended in another state."}, "notes": ["A learned potential took the relaxation's first steps, and DFT finished it. No distortion of lower symmetry was looked for, except any that an order of spins or orbitals brings, so the crystal may be unstable against one.", "The values with spin–orbit coupling rest on a further run, with no atom moved and the spins started along c. All the others leave it out. In our tests on six compounds, our DFT code and VASP differed by 0.01 eV per atom on average in the coupling's effect on the formation energy.", "The hull is built from a list of measured and predicted phases of these elements, in the same method. Most of those were relaxed by a learned potential and then loosely by DFT, which in a few left the potential's cell as it was.", "In our tests the cohesive energies of 22 transition metals missed by 0.4 eV per atom on average, and a compound carries its elements' errors in proportion.", "The states at the Fermi level are averaged over about 0.1 eV.", "A label such as La1 counts that element's sites, in the structure's order.", "The formation energy is relative to double hcp La, fcc Au and fcc Al.", "Our list of phases has no other structure of this formula, so none was compared."], "caution": "Some of these results are doubtful; see the notes after them.", "values": {"formation_energy_eV_per_atom": -0.799, "energy_above_hull_meV_per_atom": 52, "cohesive_energy_eV_per_atom": 4.46, "band_gap_eV": 0.0, "states_at_fermi_level_per_eV_per_atom": 0.83, "unenhanced_sommerfeld_coefficient_mJ_per_K2_per_mol_of_atoms": 1.96, "density_g_per_cm3": 9.19, "volume_Å3_per_atom": 25.26, "magnetic_order": "ferromagnetic", "kind_of_order_is_decided_in_this_method": false, "net_moment_μB_per_formula_unit": 0.32, "formation_energy_with_spin_orbit_eV_per_atom": -0.831, "band_gap_with_spin_orbit_eV": 0.0, "states_at_fermi_level_with_spin_orbit_per_eV_per_atom": 0.83, "dimensions_of_bonding": 3, "is_polar": false, "nearest_neighbours_Å": {"Au–Al": 2.57, "La–Au": 3.22}, "neighbours": {"La1": "7 Au at 3.23 to 3.55 Å, 4 Al (2 at 3.26, 1 at 3.34 and 1 at 3.35 Å) and 3 La (1 at 3.72 and 2 at 3.93 Å)", "La2": "6 Au (1 at 3.22, 2 at 3.28 and 3 at 3.29 Å), 2 Al at 3.53 Å and 6 La at 3.78 to 4.07 Å", "Au1": "3 Al (2 at 2.57 and 1 at 2.80 Å), 1 Au at 3.02 Å and 6 La at 3.22 to 3.55 Å", "Au2": "1 Al at 2.74 Å, 1 Au at 2.97 Å and 7 La (2 at 3.23, 2 at 3.28 and 3 at 3.29 Å)", "Al": "4 Au (2 at 2.57, 1 at 2.74 and 1 at 2.80 Å) and 6 La at 3.26 to 3.53 Å"}, "shortest_distances_of_other_pairs_Å": {"Al–Al": 3.63}, "lowest_mixture_of_other_formulas": [{"formula": "LaAuAl", "space_group": "Imm2", "share_of_atoms": 0.6, "formation_energy_eV_per_atom": -0.818, "structure_is_from": "OQMD"}, {"formula": "LaAu", "space_group": "Cmcm", "share_of_atoms": 0.4, "formation_energy_eV_per_atom": -0.9, "structure_is_from": "the Materials Project"}], "energy_above_that_mixture_meV_per_atom": 52}, "structure": {"cell": {"a": 11.356, "b": 4.475, "c": 11.335, "beta": 118.71}, "sites": [["La", "4i", 0.0015, 0, 0.3365], ["La", "4i", 0.1889, 0, 0.108], ["Au", "4i", 0.3485, 0, 0.4318], ["Au", "4i", 0.4858, 0, 0.1237], ["Al", "4i", 0.279, 0, 0.6375]], "relaxed_in": "r²SCAN", "before_relaxation": {"source": "a calculated one from the Alexandria database", "space_group": "C2/m", "cell": {"a": 11.316, "b": 4.508, "c": 11.364, "beta": 118.72}, "sites": [["La", "4i", 0.0008, 0, 0.3367], ["La", "4i", 0.1886, 0, 0.1083], ["Au", "4i", 0.3484, 0, 0.4319], ["Au", "4i", 0.482, 0, 0.1222], ["Al", "4i", 0.281, 0, 0.6401]]}}, "notes_on_the_results": {"notes": ["The magnetic order is undecided, since the lowest states are too close to rank with confidence. DFT often gives a metal weak moments that the real one lacks, so this one's may not be real."]}, "run_times": {"relaxation_and_ground_state": ["The learned potential PET-MAD, first guess at the structure, which DFT may not use (10 atoms): 16 s on 4 vCPUs (AMD EPYC).", "Our DFT code, r²SCAN single point, 2 runs (10 atoms): 13 s (135 k-points, light settings) and 26 s (40 k-points, spin-polarised) on 4 vCPUs (AMD EPYC).", "Our DFT code, r²SCAN single point, 12 runs: from 12 s to 56 s (both of those: 10 atoms, 135 k-points, spin-polarised, light settings) on 16 vCPUs (AMD EPYC), summing to 5.7 min.", "Our DFT code, r²SCAN relaxation, 3 runs (10 atoms): from 15 s (196 k-points, 5 steps) to 40 s (196 k-points, spin-polarised, 6 steps) on 16 vCPUs (AMD EPYC), summing to 73 s.", "Our DFT code, r²SCAN single point with band energies (10 atoms, 450 k-points, bands at 278 k-points, spin-polarised): 53 s on 16 vCPUs (AMD EPYC).", "Our DFT code, r²SCAN single point with density of states (10 atoms, 100 k-points, 800-point k-mesh for the density of states, spin-polarised): 23 s on 16 vCPUs (AMD EPYC).", "Our DFT code, r²SCAN+SOC single point with density of states (10 atoms, 100 k-points, 800-point k-mesh for the density of states): 1.7 min on 16 vCPUs (AMD EPYC).", "Together these used 2.7 vCPU-hours."]}}